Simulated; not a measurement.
{"formula": "Al2Si2O7", "space_group": "C2/c", "property": "band gap under pressure", "method": {"name": "r²SCAN, from cells of slightly less and more volume with the shape and atoms relaxed, at 0 K", "program": "dft", "known_error": "In our tests of r²SCAN on nine mostly stiff crystals without moments, the gap's dE/d ln V was on average 1.0 eV from the measured one and its dE/dP 7 meV per GPa, though a soft crystal's error per GPa can be many times that."}, "notes": ["The remaining notes are on the crystal's structure and ground state.", "The gap in r²SCAN is typically 20 to 30% too narrow, by our tests."], "values": {"gap_slope_with_pressure_meV_per_GPa": 58.7, "gap_slope_with_log_volume_eV": -8.11, "least_direct_gap_slope_with_log_volume_eV": -8.11, "hydrostatic_bulk_modulus_GPa": 138}, "structure": {"cell": {"a": 6.91, "b": 7.656, "c": 9.4, "beta": 111.5}, "sites": [["Al", "8f", 0.1753, 0.0743, 0.4782], ["Si", "8f", 0.2386, 0.2533, 0.7953], ["O", "4e", 0, 0.6817, 0.25], ["O", "8f", 0.1078, 0.0901, 0.1055], ["O", "8f", 0.2144, 0.4209, 0.106], ["O", "8f", 0.2192, 0.2685, 0.366]], "relaxed_in": "r²SCAN", "starting_structure": "a calculated one from the Materials Project"}, "ground_state": {"method": "r²SCAN", "program": "dft", "energy_above_hull_meV_per_atom": 8, "band_gap_eV": 6.07, "magnetic_order": "none"}, "notes_on_the_results": {"notes": ["With 2% less and more volume (steps of 0.02 in ln V), and the shape and atoms relaxed, the pressure changes by +2.84 and −2.68 GPa, which is a bulk modulus of 138 GPa. Each 1% of volume changes a by 0.60%, b by 0.20% and c by 0.23%, and the angles too.", "The r²SCAN gap changes by +162 meV when squeezed and by −162 meV when stretched, so dE/d ln V is −8.11 eV and dE/dP is 58.7 meV per GPa.", "The gap stays direct, so the least direct gap has nearly the same slope."]}, "run_times": {"this_property": ["r²SCAN relaxation in a fixed cell, 7 runs (22 atoms, 180 k-points): from 12 s (2 steps) to 53 s (5 steps) on 16 vCPUs (AMD EPYC), summing to 2.8 min.", "r²SCAN single point with band energies, 3 runs (22 atoms, 45 k-points): from 6 s (bands at 52 k-points) to 8 s (bands at 58 k-points) on 16 vCPUs (AMD EPYC), summing to 21 s.", "Together these used 50 vCPU-minutes."]}}